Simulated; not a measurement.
{"formula": "La2IrZn2", "space_group": "C2/m", "property": "electric field gradients and quadrupole couplings", "method": {"name": "r²SCAN", "program": "dft", "known_error": "These runs use's own PAW data, which differ from the ground state's."}, "notes": ["The gradients are for atoms at rest. Vzz is the tensor's principal value of largest size. A coupling is the size of eQVzz/h, for the isotope's tabulated quadrupole moment Q (Stone, IAEA, INDC(NDS)-0833, 2021). A site's number counts its element's sites in the structure's order.", "Spin–orbit coupling is left out, which can move the gradients at and beside Ir. In our tests it moved some heavy elements' by next to nothing, and Bi's in Bi₂Se₃ by over half."], "caution": "Some of these results are doubtful; see the notes after them.", "values": {"sites": {"La1": {"Vzz_1e21_V_per_m2": -3.94, "asymmetry": 0.67, "isotope": "139La", "quadrupole_coupling_size_MHz": 19.6, "highest_NQR_line_MHz": 4.01}, "La2": {"Vzz_1e21_V_per_m2": -4.48, "asymmetry": 0.22, "isotope": "139La", "quadrupole_coupling_size_MHz": 22.3, "highest_NQR_line_MHz": 4.76}, "Ir": {"Vzz_1e21_V_per_m2": -37.7, "asymmetry": 0.47, "Vzz_axis": "towards a neighbouring Zn", "isotope": "191Ir", "quadrupole_coupling_size_MHz": 745, "highest_NQR_line_MHz": 386}, "Zn1": {"Vzz_1e21_V_per_m2": 7.54, "asymmetry": 0.3, "isotope": "67Zn", "quadrupole_coupling_size_MHz": 22.2, "highest_NQR_line_MHz": 6.55}, "Zn2": {"Vzz_1e21_V_per_m2": -7.96, "asymmetry": 0.2, "isotope": "67Zn", "quadrupole_coupling_size_MHz": 23.5, "highest_NQR_line_MHz": 6.99}}}, "structure": {"cell": {"a": 11.48, "b": 4.003, "c": 12.065, "beta": 117.8}, "sites": [["La", "4i", 0.0771, 0, 0.3615], ["La", "4i", 0.2095, 0, 0.1211], ["Ir", "4i", 0.273, 0, 0.6957], ["Zn", "4i", 0.3818, 0, 0.4142], ["Zn", "4i", 0.4916, 0, 0.1132]], "relaxed_in": "r²SCAN", "starting_structure": "a calculated one from the Alexandria database"}, "ground_state": {"method": "r²SCAN", "program": "dft", "energy_above_hull_meV_per_atom": 12, "magnetic_order": "none"}, "notes_on_the_results": {"notes": ["By Löwdin's projections in the DFT code, Ir's d orbitals hold 8.25 electrons, and dxy + dx²−y² − (dxz + dyz)/2 − dz² is −0.02, with z along the axis of Vzz. These counts move charge from anions to cations, so they compare only between sites with like neighbours, and to about 0.03 electron. A positive imbalance makes Vzz more positive, but uneven p orbitals, which aren't counted, often outweigh it.", "The gradient at Ir is less sure than the known error says.", "At La1, La2, Zn1 and Zn2, a coarser mesh of k-points may change the gradient by up to a quarter, or by 0.04 × 10²¹ V/m² where it is small."]}, "run_times": {"this_property": ["r²SCAN single point with electric field gradients (10 atoms, 1,600 k-points): 31 s on 16 vCPUs (AMD EPYC).", "r²SCAN single point with electric field gradients on a coarser k-mesh as a check (10 atoms, 960 k-points): 2.6 min on 4 vCPUs (Intel Xeon).", "r²SCAN single point (10 atoms, 384 k-points): 19 s on 16 vCPUs (AMD EPYC).", "Together these used 24 vCPU-minutes."]}}